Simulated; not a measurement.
{"formula": "TbIrSi3", "space_group": "I4mm", "property": "Seebeck coefficient against doping and temperature", "of": {"carriers": "electrons"}, "method": {"name": "Boltzmann equation at a constant relaxation time, on HSE06's bands without spin–orbit coupling, as our own script fitted them to its levels and r²SCAN's", "program": "Our DFT code and BoltzTraP2 26.3.1", "known_error": "In our tests on five undoped semimetals at 300 K, it had the wrong sign in two, and missed the measured coefficients by 8 to 79 μV/K, while it gave another, Fe₂VAl, a false gap of about 1 eV. In later tests with our DFT code on ScAs and WSi₂, whose bands overlap by over 1 eV, it had the right signs, and missed their small coefficients by up to 7 μV/K. Our only test on a doped crystal whose bands overlap by over 0.1 eV in r²SCAN was Cu₃SbSe₄, which is really a semiconductor, and there it missed measured coefficients by up to 370 μV/K. Those tests were with spin–orbit coupling."}, "notes": ["Each mass is that of one parabolic band with as many electrons and the same conductivity or Seebeck coefficient. Those are of the electrons alone, and count the undoped crystal's own among them.", "The values without an axis are for grains of all orientations side by side.", "While one sign of carrier conducts, the coefficient depends on how the relaxation time changes with energy, and not on its length. The second set of values has scattering in proportion to the density of states, which in doped crystals missed measurements by more, nearly always falling short, and sometimes had the wrong sign. Among undoped semimetals it had the measured sign in CoSi, NbP, NbAs, TaAs and ScAs, but on r²SCAN's bands not in Fe₂VAl.", "Doping only moves the Fermi level in the static crystal's bands, which is crude at 10²¹ per cm³. Phonon drag and polarons are left out, and whether the crystal can be so doped or so heated isn't calculated.", "The remaining notes are on the crystal's structure and ground state.", "Tb is calculated as trivalent, with its 4f electrons held in the core, so their moment and levels are left out. Its PAW file is pslibrary's, regenerated with an added f projector that was set by agreement with VASP.", "The ground state's values with spin–orbit coupling are our DFT code's without it, plus the changes that VASP finds in r²SCAN, since our DFT code can't add it with our PAW files that hold 4f electrons in the core."], "caution": "Some of these results are doubtful; see the notes after them.", "values": {"net_doping_per_cm3": [1e+18, 1e+19, 1e+20, 1e+21], "seebeck_coefficient_microvolt_per_K": {"300 K": [3, 3, 3, 3], "600 K": [5, 5, 5, 4], "900 K": [5, 5, 5, 5]}, "seebeck_coefficient_with_scattering_by_density_of_states_microvolt_per_K": {"300 K": [6, 6, 7, 7], "600 K": [11, 11, 11, 14], "900 K": [14, 14, 14, 17]}, "seebeck_coefficient_by_axis_microvolt_per_K": {"a": {"300 K": [2, 2, 2, 2], "600 K": [4, 4, 4, 2], "900 K": [3, 3, 3, 1]}, "c": {"300 K": [3, 3, 3, 4], "600 K": [7, 7, 7, 9], "900 K": [10, 10, 10, 13]}}, "conductivity_over_relaxation_time_1e18_per_ohm_m_s": {"300 K": [410, 410, 410, 390], "600 K": [410, 410, 410, 400], "900 K": [410, 410, 410, 400]}, "conductivity_over_relaxation_time_by_axis_1e18_per_ohm_m_s": {"a": {"300 K": [410, 410, 410, 400], "600 K": [410, 410, 410, 400], "900 K": [410, 410, 410, 410]}, "c": {"300 K": [400, 400, 400, 380], "600 K": [400, 400, 400, 380], "900 K": [400, 400, 390, 380]}}, "undoped_seebeck_coefficient_microvolt_per_K": {"300 K": 3, "600 K": 5, "900 K": 5}, "undoped_seebeck_coefficient_with_scattering_by_density_of_states_microvolt_per_K": {"300 K": 6, "600 K": 11, "900 K": 14}, "undoped_seebeck_coefficient_by_axis_microvolt_per_K": {"a": {"300 K": 2, "600 K": 4, "900 K": 3}, "c": {"300 K": 3, "600 K": 7, "900 K": 10}}, "undoped_conductivity_over_relaxation_time_1e18_per_ohm_m_s": {"300 K": 410, "600 K": 410, "900 K": 410}, "undoped_conductivity_over_relaxation_time_by_axis_1e18_per_ohm_m_s": {"a": {"300 K": 410, "600 K": 410, "900 K": 410}, "c": {"300 K": 400, "600 K": 400, "900 K": 400}}, "undoped_carriers_of_each_sign_per_cm3": {"300 K": 3.5e+21, "600 K": 3.5e+21, "900 K": 3.5e+21}, "fermi_level_above_the_conduction_band_bottom_eV": {"300 K": [1.37, 1.37, 1.38, 1.45], "600 K": [1.37, 1.37, 1.37, 1.45], "900 K": [1.36, 1.36, 1.37, 1.44]}, "conductivity_mass_in_electron_masses": {"300 K": [0.46, 0.46, 0.47, 0.5], "600 K": [0.47, 0.47, 0.47, 0.5], "900 K": [0.47, 0.47, 0.47, 0.51]}, "seebeck_mass_in_electron_masses": {"300 K": [0.55, 0.55, 0.56, 0.62], "600 K": [0.56, 0.56, 0.56, 0.61], "900 K": [0.57, 0.57, 0.58, 0.61]}, "overlap_of_these_bands_eV": 2.34}, "structure": {"cell": {"a": 4.176, "c": 9.78}, "sites": [["Tb", "2a", 0, 0, 0], ["Ir", "2a", 0, 0, 0.3447], ["Si", "2a", 0, 0, 0.5824], ["Si", "4b", 0, 0.5, 0.2327]], "relaxed_in": "r²SCAN", "starting_structure": "a calculated one from the Materials Project"}, "ground_state": {"method": "r²SCAN", "program": "our DFT code", "energy_above_hull_meV_per_atom": 0, "magnetic_order_without_4f_moments": "none"}, "notes_on_the_results": {"notes": ["The bands are r²SCAN's, corrected by a fit to HSE06's own levels at 60 k-points. Near the edges the fit misses a point that is left out of it by about 7 meV, on average.", "The bands have an overlap of 2.34 eV, against an overlap of 2.02 eV in r²SCAN. A narrow gap or an overlap can change much with the method, and these results with it. The 4f electrons of Tb are held in the core. That leaves out their moments, which would scatter the carriers, and their levels, which may lie in the gap and trap them.", "Within 0.3 eV of their bottom, the conduction bands have minima at a point near k = (0.26, 0.01, 0) (4 valleys). Here k is in the reciprocal axes of the conventional cell. Valleys with a barrier of under 15 meV between them count as one.", "These bands leave out spin–orbit coupling, which our DFT code can't give with the PAW files that we made to hold 4f in the core. It would change the coefficient wherever it splits or moves a band's edge. In VASP's r²SCAN, the bands have an overlap of 1.94 eV with it, and an overlap of 1.88 eV without.", "BoltzTraP2 interpolated the bands from 819 k-points that symmetry leaves distinct, and misses further points in and around the overlap by about 6 meV.", "If the real crystal has a gap, even HSE06 may leave it too narrow or closed, since the structure was relaxed without one, which can move the bonds that set it.", "The undoped crystal's own electrons and holes change the coefficient by 10 μV/K or more up to 10²¹ per cm³ at 300 K, up to 10²¹ at 600 K and up to 10²¹ at 900 K, and the second set's often at heavier doping and lower temperature too. Those values, of which some even have their sign reversed, hang on the overlap, and on giving electrons and holes the same relaxation time.", "The undoped values hang on the overlap, and the coefficient above all on the assumption that electrons and holes have the same relaxation time.", "No doping that was calculated gives the coefficient the carriers' own sign, so they have no power factor."]}, "run_times": {"this_property": ["Our DFT code, r²SCAN single point with band energies, 7 runs (5 atoms, 600 k-points): from 10 s (bands at 12 k-points) to 36 s (bands at 265 k-points) on 4 vCPUs (Intel Xeon), summing to 2.7 min.", "Gaussian-process model of a hybrid's correction to the bands, 3 runs: 1 to 2 s each on 4 vCPUs (AMD EPYC), summing to 4 s.", "Our DFT code, HSE06 single point with band energies, 2 runs (5 atoms, 75 k-points, light settings): 61 s (bands at 28 k-points) and 92 s (bands at 20 k-points) on 16 vCPUs (Intel Xeon).", "BoltzTraP2, band interpolation and Boltzmann transport (5 atoms, 7 bands, 819 irreducible k-points): 38 s on 4 vCPUs (AMD EPYC).", "BoltzTraP2, band interpolation and search for valleys (5 atoms, 7 bands, 819 irreducible k-points): 32 s on 4 vCPUs (AMD EPYC).", "Together these used 57 vCPU-minutes."]}}